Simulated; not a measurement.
{"formula": "La2PdSn4", "space_group": "Amm2", "property": "orbital make-up of the electronic states", "method": {"name": "r²SCAN, with Löwdin's projections of the states", "program": "our DFT code", "known_error": "In our tests on 61 crystals, our DFT code and VASP agreed within 0.05 eV on a centre and 1 point on a share nine times in ten, but another choice of orbitals often changes a share by 10 to 60% of itself, and typically moves a centre by 0.1 eV, or by 0.3 for an early metal's d and 0.7 for a metal's p."}, "notes": ["Our DFT code projects the states on free atoms' orbitals, made orthogonal by Löwdin's method, and our own script averages over energy, so counts and shares are approximate.", "A shell's centre is the mean energy of the middle 80% of its filled states, over all its element's atoms, and its marks are the means around their 10% and 90% points. Its count includes its share of the bonds, so a formally empty shell has one too.", "Energies are from the Fermi level, and states are counted down to −12 eV, or −17 for La 5d, Sn 5s and Sn 5p. A shell may have gaps between its marks, so its centre is a mean and needn't be a level. Weight in a distant band can pull a mark far out, and the centre too.", "Densities of states are of both spins, and are converged to about 5%, except beside narrow peaks and in dips. Those at the Fermi level are averaged over about 0.1 eV, so beside a steep edge they take in its tail.", "The rest of the states lies in shells that aren't named, such as most elements' outer s, or in no orbital, as between the atoms. Most metals' empty p shells aren't projected on, so their neighbours' counts and shares take in part of that weight.", "The d shell of La is wide enough to take in part of the neighbours' states, so its weight in the filled states and at the Fermi level can be too high.", "The f shell of La is empty in the free atom, so its count is mixed in from other states, and its weight in the filled states and at the Fermi level depends much on the projection.", "These states are calculated without spin–orbit coupling, which would split Sn 5p."], "structure": {"cell": {"a": 4.543, "b": 4.562, "c": 18.534}, "sites": [["La", "2a", 0, 0, 0], ["La", "2b", 0.5, 0, 0.2133], ["Pd", "2a", 0, 0, 0.7908], ["Sn", "2a", 0, 0, 0.3678], ["Sn", "2a", 0, 0, 0.6498], ["Sn", "2b", 0.5, 0, 0.5529], ["Sn", "2b", 0.5, 0, 0.8668]], "relaxed_in": "r²SCAN", "starting_structure": "a calculated one, made by putting other elements into a structure from the Materials Project or the Crystallography Open Database and relaxing it with the learned potential PET-OMat"}, "values": {"filled_shells": {"La 5d": {"electrons_per_atom": 2.1, "centre_eV": -2.03, "lower_mark_eV": -6.8, "upper_mark_eV": -0.4}, "La 4f": {"electrons_per_atom": 0.1, "centre_eV": -1.34, "lower_mark_eV": -4.6, "upper_mark_eV": -0.2}, "Pd 4d": {"electrons_per_atom": 9.3, "centre_eV": -3.51, "lower_mark_eV": -4.8, "upper_mark_eV": -2.0}, "Sn 5s": {"electrons_per_atom": 1.4, "centre_eV": -7.26, "lower_mark_eV": -9.1, "upper_mark_eV": -3.1}, "Sn 5p": {"electrons_per_atom": 2.7, "centre_eV": -2.34, "lower_mark_eV": -6.0, "upper_mark_eV": -0.6}}, "states_at_the_fermi_level_per_eV_per_atom": 0.39, "mean_states_per_eV_per_atom_in_ranges_from_the_fermi_level": {"−1.5 to 0 eV": 0.7, "−0.3 to 0 eV": 0.42, "0 to 0.3 eV": 0.38, "0 to 1.5 eV": 0.46}, "shares_at_the_fermi_level_percent": {"Sn 5p": 42, "La 5d": 37, "Pd 4d": 7, "La 4f": 6, "Sn 5s": 5, "the rest": 3}, "states_at_the_fermi_level_per_eV_per_atom_of_its_element": {"La 5d": 0.5, "La 4f": 0.082, "Pd 4d": 0.19, "Sn 5s": 0.033, "Sn 5p": 0.29}}, "ground_state": {"method": "r²SCAN", "program": "our DFT code", "energy_above_hull_meV_per_atom": 7, "magnetic_order": "none"}, "notes_on_the_results": {"notes": ["Within 1.5 eV of the Fermi level the density of states, per eV and atom and averaged over about 0.1 eV, is highest (1.08) at −1.15 eV. It stays above half of that from −1.68 to −0.53 eV, which reaches beyond those 1.5 eV. Within 1.5 eV of the Fermi level it is lowest (0.27) at +0.85 eV.", "The remaining notes are on the crystal's structure and ground state.", "The crystal lies 7 meV per atom above another structure of this formula, one built by analogy in space group Pnma."]}, "run_times": {"this_property": ["Our DFT code, r²SCAN single point with density of states (7 atoms, 8×8×8 k-mesh, 15×15×15 k-mesh for the density of states): 1.8 min on 16 vCPUs (AMD EPYC)."]}}